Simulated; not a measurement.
{"formula": "MgZnSeS", "space_group": "P3m1", "property": "doping limits", "method": {"name": "r²SCAN supercells of the charged native defects, at one k-point, corrected for their size, and set against HSE06's band edges", "program": "VASP 6.6.1, with our DFT code for the band edges and the permittivity, and pydefect 0.10.1 for the correction", "known_error": "Where two crystals' limits differed by 0.75 eV or more, the one with the lower value had reached the higher measured carrier density in 26 of 26 p-type pairs, mostly against three oxides, and 36 of 47 n-type ones, and in wide gaps the limits can be too hopeful by 0.7 eV or more."}, "notes": ["A limit is the Fermi level at which the first of these native defects costs nothing, and says nothing of whether a dopant dissolves or is shallow.", "The remaining notes are on the crystal's structure and ground state.", "The gap in r²SCAN is typically 20 to 30% too narrow, by our tests."], "caution": "Some of these results are doubtful; see the notes after them.", "structure": {"cell": {"a": 3.995, "c": 6.586}, "sites": [["Mg", "1a", 0, 0, 0], ["Zn", "1b", "1/3", "2/3", 0.4793], ["Se", "1b", "1/3", "2/3", 0.8512], ["S", "1a", 0, 0, 0.3727]], "relaxed_in": "r²SCAN", "starting_structure": "a calculated one from the Open Quantum Materials Database"}, "values": {"host_band_gap_eV": 2.86, "p_type_limit_above_valence_band_eV": 0.12, "n_type_limit_below_conduction_band_eV": -0.27, "growth_for_these_limits": "the best for each doping"}, "ground_state": {"method": "r²SCAN", "program": "our DFT code", "energy_above_hull_meV_per_atom": 86, "magnetic_order": "none"}, "notes_on_the_results": {"notes": ["The limits are from vacancies of Mg, Zn, Se and S; interstitial Mg, Zn, Se and S; the antisites S on Mg, S on Zn, Se on Mg, Se on Zn, Mg on S, Mg on Se, Zn on S and Zn on Se. Net charges are in brackets, with any spin. With its electrons paired, each is taken at its usual charges, or, if it has none, at growing charges of both signs, up to one that is too great for it, and beyond 4 only as far as its ions' full charges lead. Unpaired electrons are tried where one of those states has a level for them. A listed state needn't be the defect's stable one anywhere in the gap, and at a high charge may include carriers that the host traps beside it. The supercell has 48 atoms, and its images lie 10.4 Å apart. There, at one mean-value k-point, away from Γ, VASP relaxed 105 defect structures with PBEsol, and then, with r²SCAN, each defect's best at each charge that it held. A relaxation stops, often at its first step in the second functional, once it is predicted to gain under 4 meV more in the first or 8 meV in the second, and that gain is counted. One that runs out of steps may have up to 50 meV left. The size correction (after Kumagai and Oba) uses a static permittivity of 7.8 to 8.2 by axis.", "Aligned by the mean electrostatic potential, HSE06's valence-band top lies 0.37 eV below r²SCAN's, and its conduction-band bottom 0.18 eV above r²SCAN's, whose gap is 2.31 eV with the supercell's settings. The chemical potentials are bounded by the crystal's competing phases, calculated in our DFT code with r²SCAN at 0 K. Any lower form of its own formula is ignored. These energies put the crystal 86 meV per atom above its competing phases of other formulas, so it is taken as level with them, which narrows the chemical potentials' range or fixes them. No growth is in equilibrium with so unstable a crystal. Its own atoms' chemical potentials are on average 0.09 eV higher than those that are used, and one element's may be many times that, which could shift a limit either way.", "p-type limit: 0.12 eV, counted from the valence-band top into the gap. With the Fermi level there, interstitial Mg (2+) costs nothing. This is with chemical potentials, counted from the elements at 0 K, of −3.09 eV for Mg, −1.70 eV for Zn, 0.00 eV for Se and −0.26 eV for S, in equilibrium with elemental Se, solid MgS from the Materials Project, solid ZnSe from the Materials Project and solid ZnS from the Materials Project.", "In that growth, with the Fermi level at the valence-band top, the formation energies, in the order in which the donors would pin it, are −0.24 eV for interstitial Mg (2+), −0.14 eV for Se on Mg (2+), −0.07 eV for the S vacancy (2+), 0.27 eV for interstitial Zn (2+), 0.58 eV for S on Mg (2+), 1.09 eV for S on Mg (3+, spin 1/2), 0.78 eV for the Se vacancy (2+), 0.85 eV for Se on Zn (2+), 1.88 eV for S on Mg (4+), 2.13 eV for Mg on Se (4+), 0.59 eV for Se on Mg (+, spin 1/2), 2.59 eV for Zn on S (4+), 2.62 eV for Mg on S (4+), 2.75 eV for Zn on Se (4+), 1.54 eV for S on Zn (2+), 2.40 eV for Zn on S (3+, spin 1/2), 2.75 eV for Mg on Se (3+, spin 1/2), 2.81 eV for Mg on S (3+, spin 1/2), 0.97 eV for Se on Zn (+, spin 1/2), 3.19 eV for Zn on Se (3+, spin 1/2), 1.14 eV for S on Mg (+, spin 1/2), 2.54 eV for Zn on S (2+), 3.10 eV for Zn on Se (2+), 1.72 eV for S on Zn (+, spin 1/2), 3.46 eV for Mg on Se (2+), 3.49 eV for Mg on S (2+), 2.14 eV for interstitial Zn (+, spin 1/2), 2.46 eV for interstitial Mg (+, spin 1/2), 4.17 eV for Zn on S (+, spin 1/2), 4.64 eV for Zn on Se (+, spin 1/2) and 5.27 eV for Mg on S (+, spin 1/2). Where a defect costs more at a greater charge, by these energies it never takes that charge with the Fermi level in the gap. For a lower form of Zn on Se (4+) there is only a rough estimate from PBEsol, by which it would pin the Fermi level later. Interstitial Mg (2+) has 3 Se at 2.65 Å, 3 S at 2.78 Å and 3 Zn at 2.80 Å.", "n-type limit: −0.27 eV, counted from the conduction-band bottom into the gap, and so inside the band. Only with the Fermi level there would the Zn vacancy (2−) cost nothing. In a gap this wide, the error in that edge leaves it open whether n-type doping is hindered. This is with chemical potentials, counted from the elements at 0 K, of −1.39 eV for Mg, 0.00 eV for Zn, −1.70 eV for Se and −1.96 eV for S, in equilibrium with elemental Zn, solid MgS from the Materials Project, solid ZnSe from the Materials Project and solid ZnS from the Materials Project.", "In that growth, with the Fermi level at the conduction-band bottom, the formation energies, in the order in which the acceptors would pin it, are 0.55 eV for the Zn vacancy (2−), 0.68 eV for the Mg vacancy (2−), 2.23 eV for the S vacancy (2−), 2.36 eV for interstitial S (2−), 2.37 eV for interstitial Se (2−), 2.73 eV for Zn on S (2−), 6.18 eV for Zn on S (4−), 3.16 eV for the Se vacancy (2−), 6.85 eV for Mg on S (4−), 3.47 eV for Se on Mg (2−), 3.62 eV for S on Mg (2−), 7.30 eV for Zn on Se (4−), 5.69 eV for Zn on Se (3−, spin 1/2), 5.72 eV for Mg on S (3−, spin 1/2), 1.93 eV for the Mg vacancy (−, spin 1/2), 4.05 eV for Mg on S (2−), 2.27 eV for the S vacancy (−, spin 1/2), 4.74 eV for Zn on Se (2−), 2.40 eV for the Se vacancy (−, spin 1/2), 2.47 eV for Zn on S (−, spin 1/2), 2.71 eV for the Zn vacancy (−, spin 1/2), 2.91 eV for interstitial S (−, spin 1/2), 5.87 eV for Mg on Se (2−), 2.97 eV for interstitial Se (−, spin 1/2), 3.57 eV for Zn on Se (−, spin 1/2), 3.83 eV for Mg on S (−, spin 1/2), 4.38 eV for S on Mg (−, spin 1/2), 4.46 eV for Se on Mg (−, spin 1/2) and 4.86 eV for Mg on Se (−, spin 1/2). Where a defect costs more at a greater charge, by these energies it never takes that charge with the Fermi level in the gap. Around the Zn vacancy (2−), its 3 nearest S (at first 2.41 Å away) move about 0.2 Å outwards, and its nearest Se (at first 2.45 Å away) moves about 0.15 Å inwards.", "HSE06 often falls short in a gap this wide. DD-RSH-CAM, a hybrid whose exact exchange follows the crystal's screening in r²SCAN, puts the band edges 3.7 eV apart, by our DFT code and without spin–orbit coupling. With its edges in place of HSE06's, the same defects would give a p-type limit of 0.54 eV and an n-type limit of 0.09 eV. In our tests on four oxides and nitrides, published n-type limits lay within about 0.2 eV of DD-RSH-CAM's, and three p-type ones between the two hybrids'.", "S on Zn (4+), S on Zn (3+), Se on Mg (4+), Se on Mg (3+), Se on Zn (4+) and Se on Zn (3+) are left out, since each doesn't hold that charge here, and takes electrons from the valence band or from distant atoms. S on Mg (4−), S on Mg (3−), Se on Mg (4−), Se on Mg (3−), Mg on Se (4−), Mg on Se (3−) and Zn on S (3−) are left out, since each doesn't hold that charge here, and gives electrons to the conduction band or to distant atoms. Whether a defect holds a charge was tested only in PBEsol or r²SCAN, so a state that is left out might be held with the Fermi level between r²SCAN's band edge and HSE06's. Both limits lie beyond r²SCAN's own band edges, so such a state could pin the Fermi level sooner. A hole or an electron in a wide orbital that is made of a band's own states is taken to move with that band's edge from r²SCAN to HSE06. The formation energies above include that change, which is 0.37 eV for the Zn vacancy (−, spin 1/2)."]}, "run_times": {"this_property": ["Our DFT code, r²SCAN single point (4 atoms, 144 k-points): 6 s on 4 vCPUs (AMD EPYC).", "Our DFT code, HSE06 single point (4 atoms, 144 k-points): 11 s on 16 vCPUs (AMD EPYC).", "Our DFT code, r²SCAN single point with band energies (4 atoms, 243 k-points, bands at 4 k-points): 6 s on 4 vCPUs (AMD EPYC).", "Our DFT code, r²SCAN DFPT Γ-point phonons, permittivity and Born charges with their ground state (4 atoms, 196 k-points, further k-points of its own for the field's response): 20 s on 4 vCPUs (AMD EPYC).", "pydefect, finite-size charge corrections, 165 runs: 2 to 3 s each on 4 vCPUs (AMD EPYC), summing to 6.9 min.", "Our DFT code, r²SCAN DFPT permittivity and Born charges with their ground state (4 atoms, 196 k-points, further k-points of its own for the field's response): 21 s on 4 vCPUs (AMD EPYC).", "Our DFT code, RPA@r²SCAN dielectric matrix at one q-point with its ground state (4 atoms, 9 k-points, 817 empty bands, 150 eV screening cutoff): 12 s on 4 vCPUs (AMD EPYC).", "Our DFT code, DD-RSH-CAM single point (4 atoms, 144 k-points): 16 s on 16 vCPUs (AMD EPYC).", "Its runs, timed or not, include those on the perfect crystal, and any on an element, but not those behind its hull of competing phases."]}}